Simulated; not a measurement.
{"formula": "ScSbTe", "space_group": "Pnma", "property": "Mössbauer parameters", "of": {"nucleus": "121Sb"}, "method": {"name": "r²SCAN+rVV10", "program": "dft", "known_error": "In our tests its isomer shifts missed 16 measured ones by 0.5 mm/s on average, and its quadrupole couplings missed 83 measured ones of various elements, three of them Sb's, by 10% in the median."}, "notes": ["The parameters are for atoms at rest. Velocities are for the γ ray of 37.13 keV. The coupling is eQVzz, for the ground level's tabulated quadrupole moment Q of −543 mb (Stone, IAEA, INDC(NDS)-0833, 2021).", "The isomer shift is against InSb, from the density at the nucleus by a straight line that is fitted to the measured shifts of 16 sites. In our tests that line put InSb itself at +0.47 mm/s, and not at zero. How well it ranks similar crystals hasn't been tested.", "Spin–orbit coupling is left out, which can move the gradients at and beside Sb and Te. In our tests it moved some heavy elements' by next to nothing, and Bi's in Bi₂Se₃ by over half.", "The remaining notes are on the crystal's structure and ground state.", "The ground state's two gaps alone don't show whether spin–orbit coupling has inverted the bands.", "Without spin–orbit coupling, a narrow gap in r²SCAN+rVV10 of a compound of Sb, Te, Hg or Tl can be too wide as well as too narrow."], "structure": {"cell": {"a": 7.58, "b": 4.077, "c": 9.785}, "sites": [["Sc", "4c", 0.2292, 0.25, 0.1603], ["Sb", "4c", 0.1194, 0.25, 0.4552], ["Te", "4c", 0.0698, 0.25, 0.8467]], "relaxed_in": "r²SCAN+rVV10", "starting_structure": "a calculated one from the Alexandria database"}, "values": {"sites": {"Sb": {"isomer_shift_mm_per_s": -1.33, "quadrupole_coupling_mm_per_s": 15.17, "Vzz_1e21_V_per_m2": -34.6, "asymmetry": 0.02, "Vzz_axis": "at 87° to its shortest bond (to Sb)"}}}, "ground_state": {"method": "r²SCAN+rVV10", "program": "dft", "energy_above_hull_meV_per_atom": 65, "magnetic_order": "none"}, "notes_on_the_results": {"notes": ["By Löwdin's projections, Sb's valence shell holds 1.70 s and 3.47 p electrons, of which the p orbital along the axis of Vzz holds 1.42 electrons, and the two across it 1.02 each on average. These counts move charge from anions to cations, so they compare only between sites with like neighbours, and to about 0.03 electron. In our tests such counts followed large changes of a gradient, but not always those of about 10%. In a few test crystals an s electron was worth about −19 mm/s of shift, and a p electron +1."]}, "run_times": {"this_property": ["r²SCAN+rVV10 single point with electric field gradients (12 atoms, 320 k-points): 11 s on 16 vCPUs (AMD EPYC).", "r²SCAN+rVV10 single point (12 atoms, 320 k-points): 19 s on 16 vCPUs (AMD EPYC).", "Together these used 8.0 vCPU-minutes."]}}